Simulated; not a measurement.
{"subject": "A step of wet etching: the Si–O bond of Si(OH)₃–OGe(OH)₃, attacked in water by OH⁻ with N(CH₃)₄⁺, with 3 further water molecules", "context": "The cluster is a free molecule that stands for one site of SiGe's oxide, with no lattice to hold it. The etchant is met in concentrated TMAH. Clusters and etchants are crossed systematically, so this needn't be a workable etch, and one step's rate isn't a film's etch rate.", "cluster_smiles": "[OH][Ge]([OH])([OH])[O:2][Si:1](O)(O)O", "etchant_smiles": "[OH-:3].C[N+](C)(C)C", "numbered_atoms": "1 is the centre, 2 leaves it, and 3 or an atom like it attacks. Protons on N, O, S and halogens are free to move, so the names are of the starting forms.", "total_charge": 0, "method": {"search": "A learned potential (OrbMol-v2), with a correction for the solvent that we fitted to DFT, searched at random for the complexes, intermediates and saddles, with protons passing directly or by way of the other molecules. It kept only paths on which the named etchant breaks the named bond, though a water may bind the centre too, and which leave the cluster's other bonds whole. So an attack by another of the molecules, on another bond or on a capping group may be faster. Most of that search ran on a quicker network that we taught to copy the potential, which then refined the lowest. All structures are closed shells, so no path by way of radicals, or of the solid's own electrons and holes, was searched.", "structures_and_vibrations": "B3LYP-D4 in PySCF, in a C-PCM continuum of water with SMD's radii (but at least 2 Å for metals), then converged the lowest candidates, followed each saddle downhill to both its ends by relaxations in short steps, and gave the vibrations, by differences of its forces. Its basis is def2-SVP on H to F, and def2-TZVP on heavier atoms without the main groups' f functions, with diffuse functions on N, chalcogens and halogens. Every structure, vibration and energy here is from DFT or beyond. ", "energies": "Final energies are single points by PySCF, in the def2-TZVPD basis with density fitting, in SMD's continuum of water at 25 °C, with SMD18's radii for Br and I and at least 2 Å for each metal. Elements past Kr have def2's scalar-relativistic core potentials, and there is no other relativity, no spin–orbit coupling and no counterpoise correction. The second continuum is C-PCM, with 1.2 times the van der Waals radii (1.32 Å for H, and at least 2.4 Å for metals) and no surface tensions. The values in a vacuum are on the same structures. There most ions with two or more negative charges don't bind their last electrons, which only the basis holds in. CCSD(T) is a composite estimate of its basis limit in a vacuum, with ωB97M-V's solvation energy added: Hartree–Fock in quadruple zeta, MP2's correlation extrapolated from triple and quadruple zeta (both by PySCF), and Psi4's DLPNO-CCSD(T) less its local MP2 in triple zeta, with its normal cut-offs, but for a tight one on pairs and looser ones on triples. The bases are jun-cc-pV(n+d)Z for H, B to F and Al to Cl, cc-pwCVnZ for the d block, and aug-cc-pwCVnZ less its highest diffuse shell for the heavier p block, with core potentials from Cu on. The d block's outer cores and the heavier p block's d shells are correlated, and other cores are frozen. On 14 small reactions of ours, the local approximation was 0.014 eV (0.6% of their mean size) from canonical CCSD(T) on average, and at most 0.04 eV (3%), and bound every complex a little too weakly.", "charges_and_bond_orders": "Charges, Wiberg's bond orders (both in intrinsic atomic orbitals) and frontier levels are ωB97M-V's in SMD. Atoms are numbered by their lines in that point's own structure, and angles are in degrees.", "free_energies": "A free energy adds to each method's energy the zero-point and thermal terms of a rigid rotor and harmonic oscillator, with Grimme's free-rotor entropy for soft modes, at 1 mol/L. Each state is the lowest arrangement that was found for it, with no symmetry number or entropy of conformers, so values are for one bond. Changes of conformer and of hydrogen bonds, the moves of protons away from an intermediate's centre or within the reactants' and products' complexes, and a metal's uptake of water are all taken to be fast.", "barriers_and_rates": "The barrier is the largest rise in free energy along the path, from the separate reactants, their complex, or any intermediate that is reached before that rise's top. B3LYP-D4, with estimated thermal terms, judges which minima off the path are so reached. But where such a minimum seemed deep enough to raise the barrier, and its way in lay within about 30 kJ/mol of that top, ωB97M-V at 25 °C settles it for all methods. Every method's barrier is along the path that is lowest by ωB97M-V, which needn't be its own lowest. Rates are Eyring's, with no tunnelling or recrossing. The continuum is that of pure water at 25 °C at every temperature, which is a rough stand-in for a hot or concentrated bath, and its own entropy is counted in the energy. Bringing molecules together costs a gas's entropy here, so a barrier from the separate reactants probably grows too fast with temperature, by roughly 15 kJ/mol in 100 K, and these rates give no reliable activation energy."}, "known_errors": "These calculations missed their check against measurements, in every method. On 31 measured rates of molecules in water, ωB97M-V's barriers are 13 kJ/mol (17%) off on average, which is over a hundredfold in rate. It orders 49 of 53 clearly different pairs of molecules' rates rightly, but its differences are about as far off as the measured ones are large. Against 19 etch rates of Si, Ge and their compounds, each taken as one site's barrier, it's 27 kJ/mol (30%) off, and orders only 16 of 21 clear pairs rightly, so it doesn't predict selectivities. Its 22 activation energies are 30 kJ/mol (51%) too low on average. No molecule tested an oxidation, fluoride's attack on Si, or any bond of Si or Ge but Si–O, and nothing tested HfO₂, ZrO₂, a low-k film or any III–V compound but AlN. For Si–O bonds, ωB97M-V's barriers are 13 kJ/mol (19%) too high on average for four methylsiloxanes with H₃O⁺ and OH⁻, but 30 (30%) too low against six etch rates of silica. Water's own path also runs in such a bath, so a barrier above water's doesn't mean that this etchant slows the step. In our own tests, three new searches in place of the one, with an earlier and less thorough way of following them up, moved 102 barriers by 4 kJ/mol (6%) on average, 13 of them by over 10, and by at most 26. Converging and vibrating the structures again in a triple-zeta basis on every atom moved 21 smaller cases' barriers by 1.2 kJ/mol (1.4%) on average, and by at most 4. The forces leave out the grid's response. Adding it, on a finer grid, moved 34 structures' free energies by 0.3 kJ/mol on average (0.4% of a typical barrier), and by at most 3.", "separate_reactants": {"about": "The zero of every level is the cluster alone at 1 mol/L, and the etchant together with its waters at 1 mol/L, each in the continuum. That leaves out the coming together of C₄H₁₂N⁺ and OH⁻ from a dilute bath, whose free energy is +6 kJ/mol by ωB97M-V at 1 mol/L, from three waters round each.", "cluster": {"centre": "Si2", "centre's_charge": 1.96, "centre's_neighbours": [{"atoms": "Si2–O5", "group": "O(Ge), which leaves", "length_ang": 1.628, "bond_order": 0.73, "charge": -0.99, "hydrogen_bonds_accepted": 0}, {"atoms": "Si2–O1", "group": "OH", "length_ang": 1.63, "bond_order": 0.76, "charge": -0.91, "hydrogen_bonds_accepted": 0, "angle_from_the_leaving_atom": 112}, {"atoms": "Si2–O3", "group": "OH", "length_ang": 1.63, "bond_order": 0.76, "charge": -0.91, "hydrogen_bonds_accepted": 0, "angle_from_the_leaving_atom": 112}, {"atoms": "Si2–O4", "group": "OH", "length_ang": 1.644, "bond_order": 0.72, "charge": -0.9, "hydrogen_bonds_accepted": 1, "angle_from_the_leaving_atom": 104}], "highest_filled_eV": -11.468, "lowest_empty_eV": 0.37}, "etchant_with_its_waters": {"molecules": "C₄H₁₂N⁺ + OH⁻ + 3 H₂O", "highest_filled_eV": -9.823}}, "mechanism": "associative: the centre takes a new group, and the bond breaks afterwards", "lowest_path_found": [{"point": "the reactants' complex", "molecules": "GeSiH₅O₇⁻ + C₄H₁₂N⁺ + 4 H₂O", "free_energy_at_25_C_kJ_per_mol": {"ωB97M-V": -27.8, "PBE0-D3(BJ)": -31.7, "r²SCAN-D4": -37.2, "LC-ωPBE-D3(BJ)": -21.7, "ωB97M-V in C-PCM": -39.0}, "energy_without_thermal_terms_by_ωB97M-V_kJ_per_mol": -117.5, "centre": "Si6", "centre's_charge": 1.92, "centre's_neighbours": [{"atoms": "Si6–O5", "group": "O(Ge), which leaves", "length_ang": 1.628, "bond_order": 0.75, "charge": -1.0, "hydrogen_bonds_accepted": 0}, {"atoms": "Si6–O7", "group": "OH", "length_ang": 1.638, "bond_order": 0.75, "charge": -0.91, "hydrogen_bonds_accepted": 0, "angle_from_the_leaving_atom": 110}, {"atoms": "Si6–O8", "group": "OH", "length_ang": 1.633, "bond_order": 0.77, "charge": -0.94, "hydrogen_bonds_accepted": 0, "angle_from_the_leaving_atom": 112}, {"atoms": "Si6–O9", "group": "OH", "length_ang": 1.644, "bond_order": 0.73, "charge": -0.92, "hydrogen_bonds_accepted": 1, "angle_from_the_leaving_atom": 110}]}, {"point": "saddle 1", "what": "Between the two ends of its descents, Si6–O18 forms and H43 moves from O18 to O4.", "unstable_mode_per_cm": "715i", "that_mode_mostly_changes": ["O4–H43", "O18–H43"], "free_energy_at_25_C_kJ_per_mol": {"ωB97M-V": 16.1, "PBE0-D3(BJ)": 17.1, "r²SCAN-D4": 8.1, "LC-ωPBE-D3(BJ)": 20.6, "ωB97M-V in C-PCM": 5.2}, "energy_without_thermal_terms_by_ωB97M-V_kJ_per_mol": -66.1, "centre": "Si6", "centre's_charge": 1.86, "centre's_neighbours": [{"atoms": "Si6–O5", "group": "O(Ge), which leaves", "length_ang": 1.673, "bond_order": 0.68, "charge": -0.99, "hydrogen_bonds_accepted": 0}, {"atoms": "Si6–O7", "group": "OH", "length_ang": 1.732, "bond_order": 0.6, "charge": -0.96, "hydrogen_bonds_accepted": 0, "angle_from_the_leaving_atom": 96}, {"atoms": "Si6–O8", "group": "OH", "length_ang": 1.694, "bond_order": 0.66, "charge": -0.9, "hydrogen_bonds_accepted": 1, "angle_from_the_leaving_atom": 118}, {"atoms": "Si6–O9", "group": "OH", "length_ang": 1.683, "bond_order": 0.7, "charge": -0.93, "hydrogen_bonds_accepted": 0, "angle_from_the_leaving_atom": 116}, {"atoms": "Si6–O18", "group": "OH₂", "length_ang": 1.905, "bond_order": 0.43, "charge": -0.8, "hydrogen_bonds_accepted": 0, "angle_from_the_leaving_atom": 90}], "other_changing_bonds": [{"atoms": "O4–H43", "length_ang": 1.254, "bond_order": 0.38}, {"atoms": "O18–H43", "length_ang": 1.175, "bond_order": 0.46}]}, {"point": "intermediate 1", "what": "an adduct", "molecules": "GeSiH₇O₈⁻ + C₄H₁₂N⁺ + 3 H₂O", "free_energy_at_25_C_kJ_per_mol": {"ωB97M-V": -11.1, "PBE0-D3(BJ)": -0.6, "r²SCAN-D4": -8.3, "LC-ωPBE-D3(BJ)": -2.3, "ωB97M-V in C-PCM": -23.5}, "energy_without_thermal_terms_by_ωB97M-V_kJ_per_mol": -103.5, "centre": "Si6", "centre's_charge": 1.85, "centre's_neighbours": [{"atoms": "Si6–O5", "group": "O(Ge), which leaves", "length_ang": 1.782, "bond_order": 0.51, "charge": -0.96, "hydrogen_bonds_accepted": 1}, {"atoms": "Si6–O7", "group": "OH", "length_ang": 1.771, "bond_order": 0.59, "charge": -0.96, "hydrogen_bonds_accepted": 0, "angle_from_the_leaving_atom": 178}, {"atoms": "Si6–O8", "group": "OH", "length_ang": 1.685, "bond_order": 0.68, "charge": -0.93, "hydrogen_bonds_accepted": 0, "angle_from_the_leaving_atom": 88}, {"atoms": "Si6–O9", "group": "OH", "length_ang": 1.702, "bond_order": 0.66, "charge": -0.91, "hydrogen_bonds_accepted": 0, "angle_from_the_leaving_atom": 88}, {"atoms": "Si6–O10", "group": "OH", "length_ang": 1.704, "bond_order": 0.65, "charge": -0.89, "hydrogen_bonds_accepted": 1, "angle_from_the_leaving_atom": 89}]}, {"point": "saddle 2", "what": "Between the two ends of its descents, Si6–O5 breaks.", "unstable_mode_per_cm": "157i", "that_mode_mostly_changes": ["O5–Si6"], "free_energy_at_25_C_kJ_per_mol": {"ωB97M-V": 7.7, "PBE0-D3(BJ)": 13.6, "r²SCAN-D4": 7.9, "LC-ωPBE-D3(BJ)": 15.4, "ωB97M-V in C-PCM": 4.6}, "energy_without_thermal_terms_by_ωB97M-V_kJ_per_mol": -76.0, "centre": "Si6", "centre's_charge": 1.88, "centre's_neighbours": [{"atoms": "Si6–O5", "group": "O(Ge), which leaves", "length_ang": 2.243, "bond_order": 0.25, "charge": -0.98, "hydrogen_bonds_accepted": 1}, {"atoms": "Si6–O7", "group": "OH", "length_ang": 1.665, "bond_order": 0.71, "charge": -0.92, "hydrogen_bonds_accepted": 0, "angle_from_the_leaving_atom": 82}, {"atoms": "Si6–O8", "group": "OH", "length_ang": 1.654, "bond_order": 0.73, "charge": -0.93, "hydrogen_bonds_accepted": 0, "angle_from_the_leaving_atom": 88}, {"atoms": "Si6–O9", "group": "OH", "length_ang": 1.688, "bond_order": 0.65, "charge": -0.95, "hydrogen_bonds_accepted": 0, "angle_from_the_leaving_atom": 173}, {"atoms": "Si6–O10", "group": "OH", "length_ang": 1.659, "bond_order": 0.71, "charge": -0.92, "hydrogen_bonds_accepted": 0, "angle_from_the_leaving_atom": 79}]}, {"point": "the products' complex", "molecules": "GeH₃O₄⁻ + SiH₄O₄ + C₄H₁₂N⁺ + 3 H₂O", "free_energy_at_25_C_kJ_per_mol": {"ωB97M-V": -16.4, "PBE0-D3(BJ)": -20.7, "r²SCAN-D4": -26.5, "LC-ωPBE-D3(BJ)": -10.2, "ωB97M-V in C-PCM": -20.2}, "energy_without_thermal_terms_by_ωB97M-V_kJ_per_mol": -108.5, "centre": "Si6", "centre's_charge": 1.93, "centre's_neighbours": [{"atoms": "Si6–O5", "group": "O(Ge), which leaves", "length_ang": 3.457, "bond_order": 0, "charge": -1.01, "hydrogen_bonds_accepted": 2}, {"atoms": "Si6–O7", "group": "OH", "length_ang": 1.648, "bond_order": 0.73, "charge": -0.92, "hydrogen_bonds_accepted": 1}, {"atoms": "Si6–O8", "group": "OH", "length_ang": 1.638, "bond_order": 0.75, "charge": -0.92, "hydrogen_bonds_accepted": 0}, {"atoms": "Si6–O9", "group": "OH", "length_ang": 1.64, "bond_order": 0.74, "charge": -0.94, "hydrogen_bonds_accepted": 0}, {"atoms": "Si6–O10", "group": "OH", "length_ang": 1.623, "bond_order": 0.78, "charge": -0.96, "hydrogen_bonds_accepted": 0}]}], "barrier": {"at_25_C_kJ_per_mol": {"ωB97M-V": 43.9, "PBE0-D3(BJ)": 48.9, "r²SCAN-D4": 45.4, "LC-ωPBE-D3(BJ)": 42.3, "ωB97M-V in C-PCM": 44.2}, "range_over_the_methods_kJ_per_mol": 6.6, "that_range_as_percent_of_ωB97M-V's_barrier": 15, "by_ωB97M-V_it_runs": "from the reactants' complex to saddle 1", "its_parts_by_ωB97M-V_kJ_per_mol": {"energy_in_a_vacuum": 41.5, "the_continuum": 9.9, "zero_point_energy": -8.5, "thermal_enthalpy": -0.7, "minus_T_times_entropy": 1.7}, "the_same_rise_by_the_structures'_B3LYP-D4_kJ_per_mol": 64.9}, "rates": [{"celsius": 25, "barrier_by_ωB97M-V_kJ_per_mol": 43.9, "log10_of_the_rate_per_second_with_1_mol_per_L_of_etchant_with_its_parts_together": {"ωB97M-V": 5.1, "PBE0-D3(BJ)": 4.2, "r²SCAN-D4": 4.8, "LC-ωPBE-D3(BJ)": 5.4, "ωB97M-V in C-PCM": 5.1}}, {"celsius": 80, "barrier_by_ωB97M-V_kJ_per_mol": 44.3, "log10_of_the_rate_per_second_with_1_mol_per_L_of_etchant_with_its_parts_together": {"ωB97M-V": 6.3, "PBE0-D3(BJ)": 5.6, "r²SCAN-D4": 6.1, "LC-ωPBE-D3(BJ)": 6.5, "ωB97M-V in C-PCM": 6.3}}], "net_reaction": {"about": "That bond's reaction with the neutral reagent, between separate molecules in the continuum with no explicit water, each at 1 mol/L but for water, which is pure. Against eight measured equilibria, ωB97M-V's net reactions are 28 kJ/mol (109%) too favourable for the four in which HF replaces a borate's OH, and 6 (47%) off on average for the rest.", "smiles": "O + O[Si](O)(O)[O][Ge]([OH])([OH])[OH] >> O[Si](O)(O)O + [OH][Ge]([OH])([OH])[OH]", "free_energy_at_25_C_kJ_per_mol": {"ωB97M-V": -4.6, "PBE0-D3(BJ)": -4.3, "r²SCAN-D4": -5.4, "LC-ωPBE-D3(BJ)": -3.3, "CCSD(T)": -4.2, "ωB97M-V in C-PCM": 0.0}, "energy_without_thermal_terms_by_ωB97M-V_kJ_per_mol": 15.2}, "other_saddles_or_held_points": {"about": "These are the structures' own B3LYP-D4 energies, with no thermal terms, above the reactants' complex. None is on the paths above.", "list": [{"between": ["the reactants' complex", "an adduct"], "is_a_saddle": true, "energy_kJ_per_mol": 66.1, "changing_bonds_ang": ["Si–O 2.17"]}]}, "starts_in_the_search": 9577, "series": ["Si(OH)₃ bound to a glass's dopant through O, in which what changes is the group that leaves", "Si(OH)₃–OGe(OH)₃ with each etchant"], "structures_ang": {"the separate cluster": ["O -1.145 -2.128 1.413", "Si -1.057 -1.070 0.176", "O -1.790 -1.889 -1.027", "O -1.764 0.378 0.505", "O 0.479 -0.674 -0.190", "Ge 1.446 0.813 -0.302", "O 2.186 0.956 -1.899", "O 0.400 2.188 0.100", "O 2.875 0.705 0.730", "H -0.761 -1.883 2.269", "H -1.854 -1.479 -1.903", "H -2.700 0.430 0.749", "H 1.532 1.091 -2.604", "H -0.502 1.864 0.307", "H 2.654 0.698 1.676"], "the reactants' complex": ["O -1.835 2.490 0.763", "Ge -0.196 1.958 0.270", "O -0.477 1.593 -1.452", "O 1.087 3.057 0.606", "O 0.040 0.374 1.098", "Si 1.286 -0.533 1.621", "O 0.765 -2.054 1.935", "O 1.874 -0.006 3.050", "O 2.466 -0.580 0.477", "O 3.020 2.804 -1.156", "C -1.157 -1.990 -1.337", "N -2.575 -1.976 -0.848", "C -2.591 -2.042 0.650", "C -3.308 -3.157 -1.409", "C -3.246 -0.712 -1.295", "O 4.349 1.318 0.744", "O 1.938 0.433 -2.125", "O 2.646 2.534 2.617", "H -1.819 2.998 1.589", "H 0.321 1.132 -1.815", "H 2.263 2.982 -0.507", "H 0.275 -2.529 1.248", "H 2.174 0.941 3.050", "H 3.218 0.073 0.577", "H 3.231 3.648 -1.580", "H -0.676 -2.908 -0.981", "H -1.167 -1.961 -2.433", "H -0.645 -1.109 -0.939", "H -2.045 -1.177 1.040", "H -2.103 -2.973 0.961", "H -3.635 -2.025 0.986", "H -4.339 -3.135 -1.038", "H -3.293 -3.088 -2.504", "H -2.800 -4.070 -1.077", "H -2.709 0.139 -0.862", "H -4.286 -0.729 -0.947", "H -3.210 -0.666 -2.390", "H 4.054 1.885 -0.007", "H 3.979 1.787 1.524", "H 2.399 1.286 -1.953", "H 2.081 -0.064 -1.291", "H 2.641 3.251 3.268", "H 2.005 2.803 1.873"], "saddle 1": ["O -1.961 0.817 0.591", "Ge -0.990 1.576 -0.692", "O -2.021 1.296 -2.119", "O -0.551 3.243 -0.388", "O 0.539 0.688 -0.894", "Si 2.072 0.861 -0.244", "O 2.472 -0.823 -0.306", "O 2.222 0.846 1.443", "O 3.302 1.255 -1.324", "O -0.612 3.943 2.187", "C -0.065 -2.721 -1.950", "N -1.049 -3.071 -0.874", "C -0.546 -2.575 0.449", "C -1.220 -4.559 -0.818", "C -2.368 -2.429 -1.182", "O -0.268 1.224 2.740", "O 2.128 4.058 2.383", "O 1.789 2.734 -0.042", "H -1.440 0.860 1.433", "H -1.665 1.720 -2.917", "H -0.718 3.754 1.210", "H 2.457 -1.195 -1.198", "H 2.496 -0.024 1.769", "H 3.350 2.206 -1.495", "H -1.317 4.559 2.434", "H 0.893 -3.200 -1.715", "H -0.452 -3.089 -2.907", "H 0.050 -1.632 -1.972", "H -1.284 -2.834 1.218", "H -0.419 -1.490 0.389", "H 0.414 -3.060 0.659", "H -1.946 -4.797 -0.032", "H -1.585 -4.904 -1.793", "H -0.248 -5.013 -0.591", "H -2.223 -1.345 -1.234", "H -3.073 -2.682 -0.381", "H -2.726 -2.814 -2.144", "H 0.617 1.099 2.329", "H -0.412 2.195 2.708", "H 2.469 4.955 2.255", "H 1.147 4.158 2.410", "H 2.060 3.124 0.821", "H 0.681 3.084 -0.219"], "intermediate 1": ["O -2.219 -0.351 -1.773", "Ge -0.831 0.755 -1.903", "O -1.448 2.262 -1.185", "O -0.482 1.094 -3.621", "O 0.541 0.062 -1.053", "Si 2.189 0.737 -1.006", "O 3.830 1.392 -0.885", "O 2.367 0.042 0.518", "O 1.495 2.276 -1.227", "O 2.571 -0.198 -2.379", "C -2.194 -0.231 1.801", "N -1.169 0.302 2.755", "C -1.844 0.759 4.013", "C -0.451 1.458 2.123", "C -0.186 -0.782 3.081", "O 0.865 -1.233 -4.241", "O -1.051 -2.690 -2.736", "O 0.315 -2.522 -0.413", "H 3.501 -0.138 -2.638", "H -0.675 2.812 -0.962", "H -0.019 0.309 -4.010", "H 4.127 1.902 -1.652", "H 3.250 0.194 0.882", "H 2.133 3.002 -1.244", "H 0.237 -1.829 -3.780", "H -2.725 -1.057 2.287", "H -2.890 0.578 1.549", "H -1.682 -0.583 0.900", "H -2.359 -0.097 4.464", "H -2.563 1.546 3.756", "H -1.079 1.149 4.696", "H 0.019 1.108 1.199", "H -1.184 2.243 1.907", "H 0.307 1.821 2.827", "H 0.560 -0.378 3.776", "H -0.728 -1.615 3.543", "H 0.295 -1.106 2.152", "H 1.512 -0.951 -3.548", "H 1.209 -2.896 -0.401", "H -1.974 -1.234 -2.139", "H -1.464 -3.542 -2.941", "H -0.547 -2.820 -1.891", "H 0.443 -1.551 -0.602"], "saddle 2": ["O 0.959 -0.070 -2.650", "Ge 0.361 -1.361 -1.546", "O 0.083 -2.790 -2.575", "O 1.655 -1.759 -0.356", "O -0.993 -0.726 -0.701", "Si -2.628 0.624 -1.431", "O -3.317 -0.830 -1.860", "O -1.533 1.275 -2.486", "O -3.941 1.625 -1.786", "O -2.569 1.057 0.170", "C 0.708 0.973 2.004", "N 1.493 2.030 1.286", "C 0.670 2.593 0.167", "C 2.747 1.428 0.725", "C 1.851 3.125 2.245", "O 0.814 -2.687 2.110", "O -1.782 -2.641 0.988", "O -1.582 -4.394 -1.107", "H 1.262 -0.406 -3.509", "H -0.524 -3.424 -2.110", "H 2.365 -2.294 -0.747", "H -2.722 -1.574 -1.682", "H -0.647 0.871 -2.577", "H -4.216 1.622 -2.712", "H -1.848 0.590 0.617", "H 1.333 0.555 2.802", "H 0.433 0.196 1.284", "H -0.192 1.436 2.425", "H 0.422 1.782 -0.524", "H 1.259 3.365 -0.341", "H -0.245 3.024 0.590", "H 2.467 0.629 0.031", "H 3.338 1.023 1.554", "H 3.306 2.214 0.205", "H 0.924 3.556 2.642", "H 2.451 2.696 3.056", "H 2.426 3.886 1.705", "H 0.934 -1.960 2.739", "H 1.165 -2.339 1.256", "H -0.958 -2.747 1.511", "H -1.559 -1.874 0.387", "H -1.705 -3.815 -0.308", "H -2.468 -4.485 -1.491"], "the products' complex": ["O 0.555 -1.005 -1.773", "Ge 0.787 -2.136 -0.359", "O 0.829 -3.797 -1.006", "O 2.492 -1.974 0.169", "O -0.425 -1.824 0.818", "Si -2.364 0.669 -0.586", "O -3.154 -0.636 -1.211", "O -3.372 1.948 -0.403", "O -1.192 1.112 -1.643", "O -1.797 0.343 0.899", "C 1.614 1.060 2.304", "N 1.805 2.225 1.381", "C 0.540 3.028 1.323", "C 2.141 1.724 0.008", "C 2.923 3.086 1.886", "O -1.683 -1.872 -3.297", "O -2.754 -2.875 0.239", "O -1.720 -4.299 -1.922", "H 1.363 -0.909 -2.302", "H -0.066 -4.059 -1.345", "H 2.656 -1.135 0.627", "H -3.164 -1.458 -0.652", "H -3.820 2.307 -1.182", "H -0.489 0.431 -1.773", "H -1.192 -0.480 0.926", "H 2.551 0.493 2.346", "H 0.807 0.432 1.910", "H 1.353 1.442 3.298", "H -0.264 2.377 0.966", "H 0.692 3.868 0.635", "H 0.316 3.394 2.332", "H 1.318 1.096 -0.346", "H 3.067 1.139 0.070", "H 2.277 2.587 -0.654", "H 2.662 3.442 2.890", "H 3.838 2.483 1.920", "H 3.048 3.932 1.200", "H -2.320 -1.417 -2.706", "H -0.819 -1.604 -2.920", "H -1.848 -2.545 0.545", "H -3.253 -3.106 1.036", "H -2.192 -3.971 -1.125", "H -1.745 -3.518 -2.525"]}, "run_times": ["search by a learned potential (OrbMol-v2) plus a model of solvation (43 atoms): 1,308 s on 32 vCPUs (AMD EPYC).", "convergence of saddles, with the descents to their ends, by B3LYP-D4 in C-PCM water, in PySCF, 4 runs (43 atoms): 2,110 to 3,026 s each on 16 vCPUs (AMD EPYC, Intel Xeon).", "relaxation of the lowest candidates by B3LYP-D4 in C-PCM water, in PySCF, 3 runs (43 atoms): 1,109 to 1,775 s each on 16 vCPUs (AMD EPYC).", "vibrations by B3LYP-D4 in C-PCM water, in PySCF, 10 runs (43 atoms): 1,316 to 2,169 s each on 32 vCPUs (AMD EPYC, Intel Xeon).", "def2-TZVPD single points in PySCF, in four functionals in SMD water, and in ωB97M-V also in C-PCM and a vacuum, 6 runs (43 atoms): 1,030 to 1,345 s each on 16 vCPUs (AMD EPYC).", "search by a learned potential (OrbMol-v2) plus a model of solvation, 2 runs (15 to 28 atoms): 124 to 2,044 s each on 16 vCPUs (AMD EPYC).", "relaxation of the lowest candidates by B3LYP-D4 in C-PCM water, in PySCF, 2 runs (15 to 28 atoms): 271 to 419 s each on 8 vCPUs (AMD EPYC).", "vibrations by B3LYP-D4 in C-PCM water, in PySCF, 2 runs (15 to 28 atoms): 193 to 659 s each on 16 vCPUs (AMD EPYC).", "search by a learned potential (OrbMol-v2) plus a model of solvation, 3 runs (3 to 9 atoms): 10 to 208 s each on 4 vCPUs (AMD EPYC, Intel Xeon).", "relaxation of the lowest candidates by B3LYP-D4 in C-PCM water, in PySCF, 3 runs (3 to 9 atoms): 17 to 86 s each on 4 vCPUs (AMD EPYC, Intel Xeon).", "vibrations by B3LYP-D4 in C-PCM water, in PySCF, 3 runs (3 to 9 atoms): 7 to 126 s each on 4 vCPUs (AMD EPYC).", "def2-TZVPD single points in PySCF, in four functionals in SMD water, and in ωB97M-V also in C-PCM and a vacuum, 5 runs (3 to 28 atoms): 18 to 758 s each on 4 vCPUs (AMD EPYC, Intel Xeon)."]}